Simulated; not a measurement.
{"formula": "La4GeP2S", "space_group": "P2/m", "property": "electric field gradients and quadrupole couplings", "method": {"name": "r²SCAN+rVV10", "program": "dft", "known_error": "In our tests on 74 crystals, 83 quadrupole couplings of various elements lay typically 10% from the measured ones, and within 25% four times in five, though small ones can be far off."}, "notes": ["The gradients are for atoms at rest. Vzz is the tensor's principal value of largest size. A coupling is the size of eQVzz/h, for the isotope's tabulated quadrupole moment Q (Stone, IAEA, INDC(NDS)-0833, 2021). A site's number counts its element's sites in the structure's order."], "values": {"sites": {"La1": {"Vzz_1e21_V_per_m2": -6.1, "asymmetry": 0.03, "Vzz_axis": "along its bonds to Ge and P", "isotope": "139La", "quadrupole_coupling_size_MHz": 30.4, "highest_NQR_line_MHz": 6.51}, "La2": {"Vzz_1e21_V_per_m2": 5.05, "asymmetry": 0.09, "Vzz_axis": "along its bonds to P and S", "isotope": "139La", "quadrupole_coupling_size_MHz": 25.2, "highest_NQR_line_MHz": 5.39}, "Ge": {"Vzz_1e21_V_per_m2": 2.4, "asymmetry": 0.59, "isotope": "73Ge", "quadrupole_coupling_size_MHz": 11.4, "highest_NQR_line_MHz": 1.84}, "P1": {"Vzz_1e21_V_per_m2": 0.45, "asymmetry": 0.32}, "P2": {"Vzz_1e21_V_per_m2": -0.5, "asymmetry": 0.52}, "S": {"Vzz_1e21_V_per_m2": -1.02, "asymmetry": 0.22, "isotope": "33S", "quadrupole_coupling_size_MHz": 1.72, "highest_NQR_line_MHz": 0.865}}}, "structure": {"cell": {"a": 7.419, "b": 4.275, "c": 7.436, "beta": 109.34}, "sites": [["La", "2m", 0.2466, 0, 0.7442], ["La", "2n", 0.2532, 0.5, 0.2551], ["Ge", "1a", 0, 0, 0], ["P", "1f", 0, 0.5, 0.5], ["P", "1g", 0.5, 0, 0.5], ["S", "1e", 0.5, 0.5, 0]], "relaxed_in": "r²SCAN+rVV10", "starting_structure": "a calculated one from the Alexandria database"}, "ground_state": {"method": "r²SCAN+rVV10", "program": "dft", "energy_above_hull_meV_per_atom": 28, "magnetic_order": "none"}, "notes_on_the_results": {"notes": ["At Ge, P1, P2 and S, a coarser mesh of k-points may change the gradient by up to a quarter, or by 0.04 × 10²¹ V/m² where it is small."]}, "run_times": {"this_property": ["r²SCAN+rVV10 single point with electric field gradients, 2 runs (8 atoms): 17 s (864 k-points) and 31 s (1,760 k-points) on 16 vCPUs (AMD EPYC)."]}}